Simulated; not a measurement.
{"formula": "MgPTe3", "space_group": "C2/m", "property": "relaxed structure and formation energy", "method": {"name": "r²SCAN+rVV10", "program": "dft", "known_error": "On layered crystals in our tests, it missed measured formation enthalpies by 0.08 eV per atom and volumes by 1.9% on average. Its competing phases and elements may have used one too. Put on one zero, their energies agreed within 0.13 meV per atom in nine of ten, but about one magnetic run in fifty ended in another state."}, "notes": ["A learned potential took the relaxation's first steps, and DFT finished it. No distortion of lower symmetry was looked for, except any that an order of spins or orbitals brings, so the crystal may be unstable against one.", "The values with spin–orbit coupling rest on a further run, with no atom moved. All the others leave it out.", "The hull is built from a list of measured and predicted phases of these elements, in the same method. Most of those were relaxed by a learned potential and then loosely by DFT, which in a few left the potential's cell as it was.", "A label such as Te1 counts that element's sites, in the structure's order.", "The formation energy is relative to hcp Mg, black P (measured enthalpies usually start from red P or else from white P, which lies higher) and trigonal Te.", "Without spin–orbit coupling, a narrow gap in r²SCAN+rVV10 of a compound of Sb, Te, Hg or Tl can be too wide as well as too narrow."], "structure": {"cell": {"a": 6.957, "b": 12.052, "c": 7.622, "beta": 107.27}, "sites": [["Mg", "4g", 0, 0.1668, 0], ["P", "4i", 0.4499, 0, 0.8452], ["Te", "4i", 0.2465, 0, 0.2532], ["Te", "8j", 0.2501, 0.3322, 0.2536]], "relaxed_in": "r²SCAN+rVV10", "before_relaxation": {"source": "a guess, made by putting other elements into another crystal's structure, and relaxing or resizing it with learned potentials", "space_group": "C2/m", "cell": {"a": 6.945, "b": 12.031, "c": 8.1, "beta": 106.44}, "sites": [["Mg", "4g", 0, 0.1669, 0], ["P", "4i", 0.4525, 0, 0.8554], ["Te", "4i", 0.2423, 0, 0.2391], ["Te", "8j", 0.2471, 0.3319, 0.2393]]}}, "values": {"formation_energy_eV_per_atom": -0.378, "energy_above_hull_meV_per_atom": 52, "cohesive_energy_eV_per_atom": 2.95, "band_gap_eV": 1.05, "gap_is_direct": false, "least_direct_gap_eV": 1.14, "density_g_per_cm3": 4.77, "volume_Å3_per_atom": 30.51, "magnetic_order": "none", "formation_energy_with_spin_orbit_eV_per_atom": -0.374, "band_gap_with_spin_orbit_eV": 1.01, "least_direct_gap_with_spin_orbit_eV": 1.09, "dimensions_of_bonding": 2, "is_polar": false, "nearest_neighbours_Å": {"P–P": 2.25, "P–Te": 2.44, "Mg–Te": 2.96}, "neighbours": {"Mg": "6 Te at 2.96 Å [MgTe₆ octahedron, angles 85 to 95°]", "P": "1 P at 2.25 Å and 3 Te at 2.44 Å", "Te1": "1 P at 2.44 Å and 2 Mg at 2.96 Å", "Te2": "1 P at 2.44 Å and 2 Mg at 2.96 Å"}, "lowest_mixture_of_other_formulas": [{"formula": "MgTe2", "space_group": "Pa-3", "share_of_atoms": 0.6, "formation_energy_eV_per_atom": -0.716, "structure_is_from": "the Materials Project"}, {"formula": "P", "share_of_atoms": 0.2}, {"formula": "Te", "share_of_atoms": 0.2}], "energy_above_that_mixture_meV_per_atom": 52}, "notes_on_the_results": {"notes": ["The strongest bonds, judged by their lengths, form layers, and the shortest contact between those is Te–Te at 4.25 Å.", "Another structure of this formula, one built by analogy with a form of MgPSe₃, in space group R-3, lies 4 meV per atom below the crystal, which counts as a tie, and its volume is about 2% smaller.", "No moments survive from a start with parallel spins.", "The band gap is indirect, from a point near k = (0.33, 1, −0.33) to a point near k = (0.64, 0, 0.03). At their nearest, the two edges' k-points lie 0.27 Å⁻¹ apart. The least direct gap lies at a point near k = (0.3, 1, −0.14). Here k is in the reciprocal axes of the conventional cell."]}, "run_times": {"relaxation_and_ground_state": ["The learned potential PET-MAD, first guess at the structure, which DFT may not use (10 atoms): 9 s on 4 vCPUs (Intel Xeon).", "r²SCAN+rVV10 single point, 2 runs (10 atoms): 8 s (3×3×3 k-mesh) and 12 s (30 k-points, spin-polarised) on 4 vCPUs (AMD EPYC).", "r²SCAN+rVV10 relaxation, 2 runs (10 atoms): 10 s (30 k-points, 7 steps) and 10 s (135 k-points, 2 steps) on 16 vCPUs (AMD EPYC).", "r²SCAN+rVV10 single point with band energies, 2 runs (10 atoms, 40 k-points): 6 s (bands at 56 k-points) and 12 s (bands at 78 k-points) on 16 vCPUs (AMD EPYC).", "r²SCAN+rVV10 single point with band energies (10 atoms, 40 k-points, bands at 27 k-points): 16 s on 4 vCPUs (AMD EPYC).", "r²SCAN+rVV10+SOC single point with band energies (10 atoms, 3×3×3 k-mesh, bands at 13 k-points): 10 s on 16 vCPUs (AMD EPYC).", "Together these used 16 vCPU-minutes."]}}